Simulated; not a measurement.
{"material": "Fm-3m CoSi₂(111) on Pm-3m ScPd₃(111)", "family": "joints between two conductors", "design": {"substrate": "ScPd3", "film": "CoSi2", "fit": 1}, "method": "One abrupt interface between two stoichiometric slabs in vacuum, at 0 K, with the film strained to the substrate. Each crystal was relaxed beforehand in r²SCAN+rVV10 in VASP. The learned potential PET-MAD ranked its faces and endings, and with D3 chose the arrangement, and but for a ferromagnet set the film's thinning and inner displacements and each slab's far face, which DFT holds as they are. r²SCAN+rVV10 in our DFT code (PAW, 480 eV, dipole correction) relaxed up to 6 Å on each side of the interface, and the same atoms of each slab alone, for up to three pairs of endings. The values are those of the pair with the highest work of separation less what its two cuts cost in the potential.", "check_against_measurements": {"summary": "The works were compared with published values for 30 pairs. The 6 pairs of solid elements, whose values rest on estimated surface energies, were 0.27 J/m² off (root mean square), but the 24 of a metal on a carbide, nitride or boride, mostly measured as liquid drops and then raised by 28% (the median by which the solid metals' calculated surface energies exceed their liquids' measured surface tensions), were 1.3 J/m² too high on average, and their differences hardly beat predicting none (1.15 against 1.26 J/m²). The work functions of 41 faces, nearly all of elements, were 0.31 eV off, and 0.11 eV too low on average. Works between other compounds, and the distance, are unchecked. About a fifth of the library was added after this comparison: most of its magnets, ordered alloys and semimetals, every crystal of over 24 atoms, and those with Pr, Nd or a noble gas.", "properties": {"work of separation": {"bar": "missed, with an error in a change of 1.18 J/m², against a bar of 0.45 and 1.44 for predicting no change", "least_change_taken_as_resolved": "1.45 J/m²"}, "contact potential": {"bar": "missed, with an error in a change of 0.41 eV, against a bar of 0.30 and 0.82 for predicting no change", "least_change_taken_as_resolved": "0.45 eV"}}}, "warnings": ["Nothing tests whether the two crystals would react, or whether this interface could be grown. Other faces, endings or oxygen contents can give very different values."], "substrate": {"formula": "ScPd3", "space_group": "Pm-3m", "lattice_lengths_A": [3.966, 3.966, 3.966], "face": "(111)", "cells_in_the_ending": 1, "outer_planes_before_relaxing": "ScPd₃, ScPd₃ at 2.3 Å", "bare_work_function_eV": 4.51}, "film": {"formula": "CoSi2", "space_group": "Fm-3m", "lattice_lengths_A": [5.308, 5.308, 5.308], "face": "(111)", "cells_in_the_ending": 1, "outer_planes_before_relaxing": "Si, Co at 0.8 Å, Si at 1.5 Å", "bare_work_function_eV": 5.23}, "fit": "9 cells of CoSi₂(111) on 4 of ScPd₃(111), with [01-1] along [10-1], in 109.0 Å² and 204 atoms; the film is strained by −0.4% and −0.4% in the plane and +0.4% along its normal", "values": {"work_of_separation_J_per_m2": 3.49, "shortest_distance_across_A": 2.26, "contact_potential_eV": 0.71}, "standard_errors": {}, "definitions": {"work_of_separation_J_per_m2": "The energy to part the interface into two relaxed slabs, with the film still strained.", "shortest_distance_across_A": "The shortest distance between an atom of the substrate and one of the film.", "contact_potential_eV": "The film's work function less the substrate's, on the bare faces that join."}, "search": ["the learned potential PET-MAD, with D3's dispersion, relaxed 32 placings, and has a work of separation of 3.38 J/m² for this one", "ScPd₃ ends, before relaxing and in one cell of its face, in ScPd₃, ScPd₃ at 2.3 Å", "CoSi₂ ends, before relaxing and in one cell of its face, in Si, Co at 0.8 Å, Si at 1.5 Å"], "other_endings": [], "bonding": "shortest distance across 2.26 Å (Si–Pd, the film's atom first); contacts within 1.17 times their covalent radii and 0.7 Å of both atoms' shortest: Si–Pd 16.5 per nm² at 2.26–2.92 Å, Si–Sc 4.6 per nm² at 2.65–2.96 Å, Co–Pd 9.2 per nm² at 2.70–3.06 Å, Co–Sc 2.8 per nm² at 2.77–3.24 Å", "structure": {"cell_A": [[11.217, 0.0, 0.0], [-5.608, 9.714, 0.0], [0.0, 0.0, 38.4]], "symbols": "Sc Pd Pd Pd Sc Pd Pd Pd Sc Pd Pd Pd Sc Pd Pd Pd Sc Pd Pd Pd Sc Pd Pd Pd Sc Pd Pd Pd Sc Pd Pd Pd Sc Pd Pd Pd Sc Pd Pd Pd Sc Pd Pd Pd Sc Pd Pd Pd Sc Pd Pd Pd Sc Pd Pd Pd Sc Pd Pd Pd Sc Pd Pd Pd Sc Pd Pd Pd Sc Pd Pd Pd Sc Pd Pd Pd Sc Pd Pd Pd Sc Pd Pd Pd Sc Pd Pd Pd Sc Pd Pd Pd Sc Pd Pd Pd Si Co Si Si Co Si Si Co Si Si Co Si Si Co Si Si Co Si Si Co Si Si Co Si Si Co Si Si Co Si Si Co Si Si Co Si Si Co Si Si Co Si Si Co Si Si Co Si Si Co Si Si Co Si Si Co Si Si Co Si Si Co Si Si Co Si Si Co Si Si Co Si Si Co Si Si Co Si Si Co Si Si Co Si Si Co Si Si Co Si Si Co Si Si Co Si Si Co Si Si Co Si Si Co Si Si Co Si", "substrate_atoms": 96, "positions_from_the_learned_potential_A": [[2.8, 1.62, 7.33], [-1.39, 4.04, 7.25], [-0.0, 1.64, 7.25], [1.38, 4.04, 7.25], [-0.01, 3.24, 9.49], [4.21, 0.81, 9.52], [2.8, 3.24, 9.52], [1.4, 0.81, 9.52], [5.61, -0.0, 11.79], [1.4, 2.43, 11.79], [2.8, -0.0, 11.79], [-1.4, 2.43, 11.79], [2.8, 1.62, 14.08], [-1.4, 4.05, 14.08], [-0.0, 1.62, 14.08], [1.4, 4.05, 14.08], [-0.03, 3.24, 16.42], [4.22, 0.83, 16.31], [2.81, 3.24, 16.38], [1.39, 0.84, 16.29], [-5.52, 9.66, 18.4], [1.42, 2.37, 18.67], [-0.01, 4.89, 18.76], [4.17, 2.36, 18.68], [-0.0, 6.48, 7.33], [-4.19, 8.9, 7.25], [-2.81, 6.5, 7.25], [-1.43, 8.9, 7.25], [-2.81, 8.1, 9.49], [1.4, 5.67, 9.52], [-0.0, 8.1, 9.52], [-1.41, 5.67, 9.52], [2.8, 4.86, 11.79], [-1.4, 7.29, 11.79], [0.0, 4.86, 11.79], [-4.21, 7.29, 11.79], [0.0, 6.48, 14.08], [-4.21, 8.9, 14.08], [-2.8, 6.48, 14.08], [-1.4, 8.9, 14.08], [-2.79, 8.08, 16.18], [1.4, 5.67, 16.4], [0.03, 8.09, 16.33], [-1.38, 5.64, 16.34], [-2.81, 4.97, 18.55], [-1.44, 7.31, 18.52], [-2.83, 9.69, 18.47], [1.37, 7.28, 18.76], [8.41, 1.62, 7.33], [4.22, 4.04, 7.25], [5.61, 1.64, 7.25], [6.99, 4.04, 7.25], [5.6, 3.24, 9.49], [9.81, 0.81, 9.52], [8.41, 3.24, 9.52], [7.01, 0.81, 9.52], [11.22, -0.0, 11.79], [7.01, 2.43, 11.79], [2.8, 9.71, 11.79], [4.21, 2.43, 11.79], [8.41, 1.62, 14.08], [4.21, 4.05, 14.08], [5.61, 1.62, 14.08], [7.01, 4.05, 14.08], [5.64, 3.22, 16.45], [9.78, 0.83, 16.43], [8.4, 3.22, 16.49], [7.02, 0.83, 16.48], [-0.11, 9.66, 18.52], [6.93, 2.46, 19.3], [5.65, 4.92, 18.69], [9.79, 2.42, 18.93], [5.61, 6.48, 7.33], [1.42, 8.9, 7.25], [2.8, 6.5, 7.25], [4.18, 8.9, 7.25], [2.8, 8.1, 9.49], [7.01, 5.67, 9.52], [5.6, 8.1, 9.52], [4.2, 5.67, 9.52], [8.41, 4.86, 11.79], [4.21, 7.29, 11.79], [5.61, 4.86, 11.79], [1.4, 7.29, 11.79], [5.61, 6.48, 14.08], [1.4, 8.9, 14.08], [2.8, 6.48, 14.08], [4.21, 8.9, 14.08], [2.79, 8.11, 16.42], [7.0, 5.64, 16.32], [5.58, 8.08, 16.29], [4.21, 5.66, 16.39], [2.81, 4.85, 18.57], [4.26, 7.29, 18.68], [8.42, 0.03, 18.92], [-4.2, 7.32, 18.48], [-0.74, 2.55, 31.15], [8.61, 1.47, 30.52], [10.48, 0.4, 29.74], [8.61, 1.48, 28.22], [10.47, 0.39, 27.44], [-0.74, 2.56, 26.66], [10.49, 0.39, 25.15], [-0.72, 2.56, 24.4], [8.61, 1.48, 23.7], [-0.7, 2.57, 22.16], [8.58, 1.49, 21.48], [10.36, 0.45, 20.8], [1.13, 5.79, 31.15], [-0.74, 4.71, 30.52], [1.13, 3.63, 29.74], [-0.74, 4.72, 28.22], [1.13, 3.63, 27.44], [1.13, 5.79, 26.66], [1.14, 3.64, 25.16], [1.12, 5.8, 24.39], [-0.75, 4.72, 23.62], [1.12, 5.8, 22.15], [-0.76, 4.72, 21.34], [1.1, 3.67, 20.63], [3.0, 9.03, 31.15], [1.13, 7.95, 30.52], [3.0, 6.87, 29.74], [1.13, 7.95, 28.22], [3.0, 6.87, 27.44], [3.0, 9.03, 26.66], [3.0, 6.86, 25.16], [3.0, 9.01, 24.4], [1.12, 7.95, 23.63], [3.0, 8.99, 22.17], [1.11, 7.97, 21.35], [2.96, 6.89, 20.64], [3.0, 2.55, 31.15], [1.13, 1.47, 30.52], [3.0, 0.4, 29.74], [1.13, 1.48, 28.22], [3.0, 0.39, 27.44], [3.0, 2.56, 26.66], [2.99, 0.4, 25.15], [3.0, 2.55, 24.36], [1.14, 1.47, 23.59], [3.0, 2.57, 22.1], [1.11, 1.47, 21.27], [3.02, 0.49, 20.66], [4.87, 5.79, 31.15], [3.0, 4.71, 30.52], [4.87, 3.63, 29.74], [3.0, 4.72, 28.22], [4.87, 3.63, 27.44], [4.87, 5.79, 26.66], [4.85, 3.64, 25.15], [4.87, 5.79, 24.36], [2.99, 4.72, 23.64], [4.85, 5.79, 22.1], [2.97, 4.73, 21.34], [4.8, 3.68, 20.59], [-4.48, 9.03, 31.15], [4.87, 7.95, 30.52], [6.74, 6.87, 29.74], [4.87, 7.95, 28.22], [6.74, 6.87, 27.44], [-4.48, 9.03, 26.66], [6.74, 6.88, 25.15], [-4.46, 9.02, 24.33], [4.88, 7.95, 23.6], [-4.46, 9.02, 22.06], [4.87, 7.97, 21.29], [6.66, 6.81, 20.66], [6.74, 2.55, 31.15], [4.87, 1.47, 30.52], [6.74, 0.4, 29.74], [4.87, 1.48, 28.22], [6.74, 0.39, 27.44], [6.74, 2.56, 26.66], [6.72, 0.39, 25.14], [6.71, 2.57, 24.4], [4.86, 1.48, 23.57], [6.7, 2.58, 22.17], [4.91, 1.5, 21.22], [6.83, 0.4, 20.81], [-2.61, 5.79, 31.15], [6.74, 4.71, 30.52], [8.61, 3.63, 29.74], [6.74, 4.72, 28.22], [8.6, 3.63, 27.44], [-2.61, 5.79, 26.66], [8.6, 3.65, 25.14], [-2.63, 5.81, 24.33], [6.73, 4.72, 23.57], [-2.63, 5.82, 22.06], [6.73, 4.66, 21.23], [8.64, 3.56, 20.82], [-0.74, 9.03, 31.15], [-2.61, 7.95, 30.52], [-0.74, 6.87, 29.74], [-2.61, 7.95, 28.22], [-0.74, 6.87, 27.44], [-0.74, 9.03, 26.66], [-0.76, 6.88, 25.14], [-0.77, 9.04, 24.33], [-2.61, 7.95, 23.5], [-0.78, 9.03, 22.06], [-2.62, 7.95, 21.1], [-0.64, 6.81, 20.61]], "relaxed_positions_A": [[2.8, 1.62, 7.33], [-1.39, 4.04, 7.25], [-0.0, 1.64, 7.25], [1.38, 4.04, 7.25], [-0.01, 3.24, 9.49], [4.21, 0.81, 9.52], [2.8, 3.24, 9.52], [1.4, 0.81, 9.52], [5.61, 0.0, 11.79], [1.4, 2.43, 11.79], [2.8, 0.0, 11.79], [-1.4, 2.43, 11.79], [2.8, 1.62, 14.08], [-1.4, 4.05, 14.08], [0.0, 1.62, 14.08], [1.4, 4.05, 14.08], [-0.01, 3.24, 16.39], [4.23, 0.82, 16.32], [2.81, 3.23, 16.39], [1.4, 0.83, 16.31], [-5.49, 9.64, 18.44], [1.43, 2.37, 18.68], [-0.01, 4.88, 18.75], [4.2, 2.36, 18.69], [-0.0, 6.48, 7.33], [-4.19, 8.9, 7.25], [-2.81, 6.5, 7.25], [-1.43, 8.9, 7.25], [-2.81, 8.1, 9.49], [1.4, 5.67, 9.52], [-0.0, 8.1, 9.52], [-1.41, 5.67, 9.52], [2.8, 4.86, 11.79], [-1.4, 7.29, 11.79], [0.0, 4.86, 11.79], [-4.21, 7.29, 11.79], [0.0, 6.48, 14.08], [-4.21, 8.9, 14.08], [-2.8, 6.48, 14.08], [-1.4, 8.9, 14.08], [-2.79, 8.08, 16.19], [1.41, 5.66, 16.41], [0.03, 8.08, 16.34], [-1.38, 5.64, 16.34], [-2.79, 4.96, 18.52], [-1.43, 7.3, 18.54], [-2.8, 9.68, 18.49], [1.37, 7.28, 18.75], [8.41, 1.62, 7.33], [4.22, 4.04, 7.25], [5.61, 1.64, 7.25], [6.99, 4.04, 7.25], [5.6, 3.24, 9.49], [9.81, 0.81, 9.52], [8.41, 3.24, 9.52], [7.01, 0.81, 9.52], [11.22, 0.0, 11.79], [7.01, 2.43, 11.79], [2.8, 9.71, 11.79], [4.21, 2.43, 11.79], [8.41, 1.62, 14.08], [4.21, 4.05, 14.08], [5.61, 1.62, 14.08], [7.01, 4.05, 14.08], [5.63, 3.23, 16.39], [9.8, 0.82, 16.45], [8.41, 3.21, 16.48], [7.04, 0.82, 16.48], [-0.09, 9.65, 18.5], [6.99, 2.44, 19.08], [5.66, 4.89, 18.7], [9.83, 2.42, 18.93], [5.61, 6.48, 7.33], [1.42, 8.9, 7.25], [2.8, 6.5, 7.25], [4.18, 8.9, 7.25], [2.8, 8.1, 9.49], [7.01, 5.67, 9.52], [5.6, 8.1, 9.52], [4.2, 5.67, 9.52], [8.41, 4.86, 11.79], [4.21, 7.29, 11.79], [5.61, 4.86, 11.79], [1.4, 7.29, 11.79], [5.61, 6.48, 14.08], [1.4, 8.9, 14.08], [2.8, 6.48, 14.08], [4.21, 8.9, 14.08], [2.8, 8.11, 16.4], [7.01, 5.64, 16.33], [5.59, 8.08, 16.31], [4.21, 5.66, 16.4], [2.82, 4.85, 18.56], [4.27, 7.28, 18.69], [8.43, 0.0, 18.93], [-4.18, 7.3, 18.5], [-0.78, 2.57, 31.17], [8.57, 1.49, 30.55], [10.44, 0.42, 29.76], [8.57, 1.5, 28.24], [10.44, 0.41, 27.46], [-0.77, 2.58, 26.69], [10.48, 0.4, 25.16], [-0.74, 2.57, 24.43], [8.59, 1.49, 23.74], [-0.73, 2.59, 22.18], [8.57, 1.5, 21.52], [10.34, 0.47, 20.83], [1.09, 5.81, 31.17], [-0.77, 4.73, 30.55], [1.1, 3.65, 29.76], [-0.77, 4.73, 28.24], [1.09, 3.65, 27.46], [1.1, 5.81, 26.69], [1.12, 3.65, 25.17], [1.11, 5.81, 24.4], [-0.77, 4.73, 23.64], [1.1, 5.81, 22.13], [-0.79, 4.72, 21.34], [1.06, 3.67, 20.63], [2.96, 9.05, 31.17], [1.1, 7.97, 30.55], [2.97, 6.89, 29.76], [1.1, 7.97, 28.24], [2.96, 6.89, 27.46], [2.96, 9.05, 26.69], [2.99, 6.87, 25.17], [2.98, 9.02, 24.43], [1.1, 7.97, 23.64], [2.97, 9.01, 22.18], [1.09, 7.99, 21.34], [2.94, 6.93, 20.63], [2.96, 2.57, 31.17], [1.1, 1.49, 30.55], [2.97, 0.42, 29.76], [1.1, 1.5, 28.24], [2.96, 0.41, 27.46], [2.96, 2.58, 26.69], [2.98, 0.41, 25.16], [2.98, 2.56, 24.37], [1.11, 1.48, 23.62], [2.97, 2.58, 22.1], [1.08, 1.49, 21.3], [2.98, 0.49, 20.68], [4.83, 5.81, 31.17], [2.97, 4.73, 30.55], [4.83, 3.65, 29.76], [2.96, 4.73, 28.24], [4.83, 3.65, 27.46], [4.83, 5.81, 26.69], [4.84, 3.65, 25.16], [4.85, 5.8, 24.38], [2.97, 4.73, 23.65], [4.83, 5.8, 22.1], [2.96, 4.74, 21.33], [4.82, 3.67, 20.6], [-4.51, 9.05, 31.17], [4.84, 7.97, 30.55], [6.7, 6.89, 29.76], [4.83, 7.97, 28.24], [6.7, 6.89, 27.46], [-4.51, 9.05, 26.69], [6.72, 6.89, 25.16], [-4.48, 9.04, 24.36], [4.85, 7.96, 23.63], [-4.48, 9.04, 22.08], [4.84, 7.99, 21.31], [6.64, 6.84, 20.68], [6.7, 2.57, 31.17], [4.84, 1.49, 30.55], [6.7, 0.42, 29.76], [4.83, 1.5, 28.24], [6.7, 0.41, 27.46], [6.7, 2.58, 26.69], [6.7, 0.4, 25.16], [6.7, 2.58, 24.42], [4.84, 1.49, 23.6], [6.68, 2.59, 22.18], [4.88, 1.5, 21.26], [6.81, 0.45, 20.81], [-2.64, 5.81, 31.17], [6.71, 4.73, 30.55], [8.57, 3.65, 29.76], [6.7, 4.73, 28.24], [8.57, 3.65, 27.46], [-2.64, 5.81, 26.69], [8.59, 3.66, 25.16], [-2.64, 5.82, 24.36], [6.72, 4.73, 23.6], [-2.64, 5.84, 22.08], [6.72, 4.7, 21.26], [8.59, 3.55, 20.81], [-0.78, 9.05, 31.17], [-2.64, 7.97, 30.55], [-0.77, 6.89, 29.76], [-2.64, 7.97, 28.24], [-0.78, 6.89, 27.46], [-0.77, 9.05, 26.69], [-0.77, 6.89, 25.15], [-0.78, 9.04, 24.36], [-2.63, 7.97, 23.55], [-0.8, 9.04, 22.08], [-2.64, 7.97, 21.15], [-0.68, 6.84, 20.64]], "largest_force_eV_per_A": 0.034}, "run_times": ["structure search with the learned potential PET-MAD and D3 (204 atoms): 422 s on 16 vCPUs (AMD EPYC).", "r²SCAN+rVV10 relaxation of a slab in our DFT code, 3 runs (96 to 204 atoms): 52 to 503 s each on 16 vCPUs (AMD EPYC).", "r²SCAN+rVV10 single point of a slab in our DFT code (204 atoms): 536 s on 60 vCPUs (Intel Xeon).", "r²SCAN+rVV10 single point of a slab in our DFT code, 2 runs (96 to 108 atoms): 55 to 78 s each on 16 vCPUs (AMD EPYC)."]}